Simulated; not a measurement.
{"formula": "TbMnO3", "space_group": "Pnma", "property": "formation and cohesive energy", "units": {"formation energy": "eV per atom"}, "notes": ["The measured volume is a single paper's, mostly at room temperature, and other papers' can differ from it by 1 or 2%.", "These energies are for 0 K, without zero-point motion, and without spin–orbit coupling unless their method names it.", "The starting structure is a measured one from the Crystallography Open Database, with 20 atoms in the primitive cell.", "Our PAW files hold the 4f electrons of Tb in the core, as those of a trivalent ion, so its 4f moments and levels are left out unless a method treats that shell by name.", "The ground states with a U are in r²SCAN+U (U = 1.7 eV on Mn) and PBE+U (U = 3.9 eV on Mn).", "Each ground state has the lowest of a few collinear magnetic orders, which needn't be the real crystal's.", "A method without structure_from relaxed the crystal itself. Its time sums all of its runs on this crystal, with any search of magnetic orders. A method with structure_from starts from that ground state, whose runs its time leaves out, and so does one with relaxed_again_from, which then relaxes the crystal by its own method. Runs on elements and free atoms, which many crystals share, are mostly left out too. Machines differ, so like runs' times can differ severalfold. K-points are counted before symmetry."], "calculated": {"the local density approximation": [{"method": "LDA", "program": "our DFT code", "notes": ["The ground state's runs didn't search the filling of the open d or f shell, so a state of lower energy, perhaps with a gap, may have been missed.", "Its PAW files were made for PBE, and in tests two programs' LDA formation energies typically differed by 0.01 eV per atom, and by 0.02 in oxides."], "values": {"formation energy": -2.924}, "volume_above_measured_percent": -7.9, "magnetic_order": "antiferromagnetic", "vCPU_hours": 27, "longest_run": "Our DFT code, LDA relaxation (40 atoms, 96 k-points, spin-polarised, 12 steps): 27 min on 16 vCPUs (Intel Xeon)"}], "GGAs": [{"method": "BLYP", "program": "our DFT code", "values": {"formation energy": -2.76}, "volume_above_measured_percent": 5.0, "magnetic_order": "antiferromagnetic", "vCPU_hours": 4.0, "longest_run": "Our DFT code, BLYP single point with band energies (40 atoms, 80 k-points, bands at 86 k-points, spin-polarised): 3.2 min on 16 vCPUs (Intel Xeon)"}, {"method": "PBE", "program": "our DFT code", "values": {"formation energy": -2.635}, "volume_above_measured_percent": 1.0, "magnetic_order": "antiferromagnetic", "vCPU_hours": 6.2, "longest_run": "Our DFT code, PBE relaxation (40 atoms, 36 k-points, spin-polarised, 8 steps): 4.0 min on 16 vCPUs (Intel Xeon)"}, {"method": "PBEsol", "program": "our DFT code", "values": {"formation energy": -2.705}, "volume_above_measured_percent": -3.7, "magnetic_order": "antiferromagnetic", "vCPU_hours": 23, "longest_run": "Our DFT code, PBEsol relaxation (40 atoms, 96 k-points, spin-polarised, 13 steps): 20 min on 16 vCPUs (Intel Xeon)"}, {"method": "revPBE", "program": "our DFT code", "values": {"formation energy": -2.497}, "volume_above_measured_percent": 3.5, "magnetic_order": "antiferromagnetic", "vCPU_hours": 6.9, "longest_run": "Our DFT code, revPBE relaxation (20 atoms, 160 k-points, spin-polarised, 9 steps): 3.8 min on 16 vCPUs (Intel Xeon)"}, {"method": "RPBE", "program": "our DFT code", "values": {"formation energy": -2.489}, "volume_above_measured_percent": 4.5, "magnetic_order": "antiferromagnetic", "vCPU_hours": 9.1, "longest_run": "Our DFT code, RPBE relaxation (40 atoms, 36 k-points, spin-polarised, 11 steps): 7.6 min on 16 vCPUs (Intel Xeon)"}], "GGAs with dispersion forces": [{"method": "BEEF-vdW", "program": "VASP 6.6.1", "values": {"formation energy": -2.711}, "volume_above_measured_percent": 2.7, "magnetic_order": "antiferromagnetic"}, {"method": "optB86b-vdW", "program": "VASP 6.6.1", "values": {"formation energy": -2.861}, "volume_above_measured_percent": -1.8, "magnetic_order": "antiferromagnetic"}, {"method": "optB88-vdW", "program": "VASP 6.6.1", "values": {"formation energy": -2.945}, "volume_above_measured_percent": -0.5, "magnetic_order": "antiferromagnetic"}, {"method": "PBE+D3", "program": "our DFT code", "values": {"formation energy": -2.716}, "volume_above_measured_percent": -1.2, "magnetic_order": "antiferromagnetic", "vCPU_hours": 15, "longest_run": "Our DFT code, PBE+D3 relaxation (40 atoms, 90 k-points, spin-polarised, 17 steps): 9.4 min on 16 vCPUs (Intel Xeon)"}, {"method": "rev-vdW-DF2", "program": "VASP 6.6.1", "values": {"formation energy": -2.842}, "volume_above_measured_percent": -1.6, "magnetic_order": "antiferromagnetic"}, {"method": "revPBE+D3", "program": "our DFT code", "values": {"formation energy": -2.642}, "volume_above_measured_percent": -0.7, "magnetic_order": "antiferromagnetic", "vCPU_hours": 13, "longest_run": "Our DFT code, revPBE+D3 relaxation (40 atoms, 90 k-points, spin-polarised, 11 steps): 8.3 min on 16 vCPUs (Intel Xeon)"}, {"method": "rVV10", "program": "VASP 6.6.1", "values": {"formation energy": -2.854}, "volume_above_measured_percent": 1.9, "magnetic_order": "antiferromagnetic"}, {"method": "vdW-DF-cx", "program": "VASP 6.6.1", "values": {"formation energy": -2.806}, "volume_above_measured_percent": -3.0, "magnetic_order": "antiferromagnetic", "notes_on_the_results": {"notes": ["Its formation energy is from hcp Tb (space group P6_3/mmc), antiferromagnetic fcc Mn (space group Fm-3m, not its usual form) and O₂ molecules."]}}, {"method": "vdW-DF2", "program": "VASP 6.6.1", "values": {"formation energy": -2.98}, "volume_above_measured_percent": 6.8, "magnetic_order": "antiferromagnetic"}, {"method": "vdW-DF3-opt2", "program": "VASP 6.6.1", "values": {"formation energy": -2.876}, "volume_above_measured_percent": -2.2, "magnetic_order": "antiferromagnetic", "notes_on_the_results": {"notes": ["Its formation energy is from hcp Tb (space group P6_3/mmc), antiferromagnetic fcc Mn (space group Fm-3m, not its usual form) and O₂ molecules."]}}], "meta-GGAs": [{"method": "LAK", "program": "VASP 6.6.1", "values": {"formation energy": -3.052}, "volume_above_measured_percent": 2.1, "magnetic_order": "ferromagnetic, undecided", "notes_on_the_results": {"notes": ["Its formation energy is from hcp Tb (space group P6_3/mmc, with weak ferromagnetic 5d moments in LAK), antiferromagnetic δ-Mn (space group Im-3m, not its usual form) and O₂ molecules."]}}, {"method": "MS2", "program": "VASP 6.6.1", "values": {"formation energy": -2.84}, "volume_above_measured_percent": -2.2, "magnetic_order": "antiferromagnetic", "notes_on_the_results": {"notes": ["Its formation energy is from hcp Tb (space group P6_3/mmc), antiferromagnetic distorted δ-Mn (space group I4/mmm, not its usual form) and O₂ molecules."]}}, {"method": "revTPSS", "program": "VASP 6.6.1", "notes": ["In our tests this functional took one or more elements, which it isn't run on, to energies that seem too low by over 0.1 eV per atom. A compound could do the same."], "values": {"formation energy": -2.723}, "volume_above_measured_percent": -1.5, "magnetic_order": "antiferromagnetic"}, {"method": "r²SCAN", "program": "our DFT code", "values": {}, "volume_above_measured_percent": -1.3, "magnetic_order": "antiferromagnetic", "vCPU_hours": 5.1, "longest_run": "Our DFT code, r²SCAN relaxation (40 atoms, 48 k-points, spin-polarised, 11 steps): 3.7 min on 16 vCPUs (AMD EPYC)", "notes_on_the_results": {"notes": ["Its formation energy is from hcp Tb (space group P6_3/mmc; taken without spin, though weak 5d moments would lower it by about 20 meV per atom), antiferromagnetic δ-Mn (space group Im-3m, lower in r²SCAN than its usual form) and O₂ molecules."]}}, {"method": "r²SCAN+D3", "program": "our DFT code", "values": {}, "volume_above_measured_percent": -2.2, "magnetic_order": "antiferromagnetic", "vCPU_hours": 9.1, "longest_run": "Our DFT code, r²SCAN+D3 relaxation (40 atoms, 48 k-points, spin-polarised, 10 steps): 5.0 min on 16 vCPUs (Intel Xeon)", "notes_on_the_results": {"notes": ["Its formation energy is from hcp Tb (space group P6_3/mmc; taken without spin, though weak 5d moments would lower it by about 20 meV per atom), antiferromagnetic δ-Mn (space group Im-3m, not its usual form) and O₂ molecules."]}}, {"method": "r²SCAN+D4", "program": "our DFT code", "values": {}, "volume_above_measured_percent": -2.0, "magnetic_order": "antiferromagnetic", "vCPU_hours": 8.7, "longest_run": "Our DFT code, r²SCAN+D4 relaxation (40 atoms, 54 k-points, spin-polarised, 7 steps): 4.3 min on 16 vCPUs (Intel Xeon)", "notes_on_the_results": {"notes": ["Its formation energy is from hcp Tb (space group P6_3/mmc; taken without spin, though weak 5d moments would lower it by about 20 meV per atom), antiferromagnetic δ-Mn (space group Im-3m, not its usual form) and O₂ molecules."]}}, {"method": "r²SCAN+rVV10", "program": "our DFT code", "values": {}, "volume_above_measured_percent": -2.3, "magnetic_order": "antiferromagnetic", "vCPU_hours": 11, "longest_run": "Our DFT code, r²SCAN+rVV10 relaxation (40 atoms, 48 k-points, spin-polarised, 8 steps): 6.1 min on 16 vCPUs (Intel Xeon)", "notes_on_the_results": {"notes": ["Its formation energy is from hcp Tb (space group P6_3/mmc; taken without spin, though weak 5d moments would lower it by about 20 meV per atom), antiferromagnetic δ-Mn (space group Im-3m, lower in r²SCAN+rVV10 than its usual form) and O₂ molecules."]}}, {"method": "SCAN", "program": "VASP 6.6.1", "values": {"formation energy": -3.054}, "volume_above_measured_percent": -2.1, "magnetic_order": "antiferromagnetic", "notes_on_the_results": {"notes": ["Its formation energy is from hcp Tb (space group P6_3/mmc, with weak ferromagnetic 5d moments in SCAN), antiferromagnetic δ-Mn (space group Im-3m, not its usual form) and O₂ molecules."]}}], "functionals with a Hubbard U": [{"method": "PBE+U", "program": "our DFT code", "is_fitted_to_such_measurements": true, "notes": ["The reference energies of O₂, F₂, Cl₂ and each metal with a U, and most values of U, were fitted to measured formation enthalpies, which may have included this crystal's."], "values": {"formation energy": -2.931}, "volume_above_measured_percent": 3.1, "magnetic_order": "ferromagnetic", "vCPU_hours": 2.9, "longest_run": "Our DFT code, PBE+U single point (40 atoms, 80 k-points, spin-polarised): 2.0 min on 16 vCPUs (Intel Xeon)"}, {"method": "r²SCAN+U", "program": "our DFT code", "is_fitted_to_such_measurements": true, "notes": ["The reference energies of O₂, F₂, Cl₂ and each metal with a U, and most values of U, were fitted to measured formation enthalpies, which may have included this crystal's."], "values": {}, "volume_above_measured_percent": -0.4, "magnetic_order": "ferromagnetic", "vCPU_hours": 5.9, "longest_run": "Our DFT code, r²SCAN+U relaxation (40 atoms, 96 k-points, spin-polarised, 6 steps): 6.4 min on 16 vCPUs (Intel Xeon)"}], "hybrid functionals": [{"method": "B3LYP", "program": "our DFT code", "values": {"formation energy": -3.005}, "volume_above_measured_percent": 2.4, "magnetic_order": "antiferromagnetic", "vCPU_hours": 18, "longest_run": "Our DFT code, B3LYP relaxation (20 atoms, 32 k-points, spin-polarised, 8 steps): 18 min on 16 vCPUs (Intel Xeon)", "notes_on_the_results": {"notes": ["Its formation energy is from hcp Tb (space group P6_3/mmc, with weak ferromagnetic 5d moments in B3LYP), antiferromagnetic δ-Mn (space group Im-3m, not its usual form) and O₂ molecules."]}}, {"method": "HSE06", "program": "our DFT code", "values": {"formation energy": -2.845}, "volume_above_measured_percent": -0.9, "magnetic_order": "antiferromagnetic", "vCPU_hours": 15, "longest_run": "Our DFT code, HSE06 relaxation (20 atoms, 32 k-points, spin-polarised, 8 steps): 14 min on 16 vCPUs (Intel Xeon)", "notes_on_the_results": {"notes": ["Its formation energy is from hcp Tb (space group P6_3/mmc, with weak ferromagnetic 5d moments in HSE06), antiferromagnetic δ-Mn (space group Im-3m, not its usual form) and O₂ molecules."]}}, {"method": "HSEsol", "program": "our DFT code", "values": {"formation energy": -2.964}, "volume_above_measured_percent": -3.6, "magnetic_order": "antiferromagnetic", "vCPU_hours": 14, "longest_run": "Our DFT code, HSEsol relaxation (20 atoms, 32 k-points, spin-polarised, 7 steps): 10 min on 16 vCPUs (Intel Xeon)", "notes_on_the_results": {"notes": ["Its formation energy is from hcp Tb (space group P6_3/mmc, with weak ferromagnetic 5d moments in HSEsol), antiferromagnetic δ-Mn (space group Im-3m, not its usual form) and O₂ molecules."]}}, {"method": "PBE0", "program": "our DFT code", "values": {}, "volume_above_measured_percent": -0.9, "magnetic_order": "antiferromagnetic", "vCPU_hours": 16, "longest_run": "Our DFT code, PBE0 relaxation (20 atoms, 32 k-points, spin-polarised, 6 steps): 13 min on 16 vCPUs (Intel Xeon)", "notes_on_the_results": {"notes": ["Its formation energy is from hcp Tb (space group P6_3/mmc), antiferromagnetic δ-Mn (space group Im-3m, not its usual form) and O₂ molecules."]}}, {"method": "r²SCAN0", "program": "our DFT code", "values": {"formation energy": -3.057}, "volume_above_measured_percent": -2.2, "magnetic_order": "antiferromagnetic", "vCPU_hours": 15, "longest_run": "Our DFT code, r²SCAN0 relaxation (20 atoms, 32 k-points, spin-polarised, 6 steps): 13 min on 16 vCPUs (Intel Xeon)", "notes_on_the_results": {"notes": ["Its formation energy is from hcp Tb (space group P6_3/mmc, with weak ferromagnetic 5d moments in r²SCAN0), antiferromagnetic δ-Mn (space group Im-3m, not its usual form) and O₂ molecules."]}}, {"method": "r²SCANh", "program": "our DFT code", "values": {"formation energy": -3.06}, "volume_above_measured_percent": -1.5, "magnetic_order": "antiferromagnetic", "vCPU_hours": 15, "longest_run": "Our DFT code, r²SCANh relaxation (20 atoms, 32 k-points, spin-polarised, 5 steps): 13 min on 16 vCPUs (Intel Xeon)", "notes_on_the_results": {"notes": ["Its formation energy is from hcp Tb (space group P6_3/mmc, with weak ferromagnetic 5d moments in r²SCANh), antiferromagnetic δ-Mn (space group Im-3m, not its usual form) and O₂ molecules."]}}]}, "without_a_value": [{"methods": ["AM05 in VASP"], "why": "It ran, and gave no value of this that we count. Its report says: Elemental O couldn't be calculated in AM05, so there is no formation energy."}, {"methods": ["r²SCAN-L in VASP"], "why": "Our set-up doesn't run it."}, {"methods": ["OFR2 in VASP"], "why": "Our set-up doesn't run it."}], "notes_on_the_results": {"notes_on_several_methods": [{"methods": ["BLYP", "PBE", "PBEsol", "revPBE", "RPBE", "BEEF-vdW"], "note": "Its formation energy is from hcp Tb (space group P6_3/mmc), α-Mn (space group I-43m, taken as ferrimagnetic, unlike the real metal) and O₂ molecules."}, {"methods": ["optB86b-vdW", "optB88-vdW", "PBE+D3", "rev-vdW-DF2", "revPBE+D3", "rVV10", "vdW-DF2", "revTPSS"], "note": "Its formation energy is from hcp Tb (space group P6_3/mmc), antiferromagnetic γ-Mn (space group I4/mmm, not its usual form) and O₂ molecules."}, {"methods": ["r²SCAN", "r²SCAN+D3", "r²SCAN+D4", "r²SCAN+rVV10", "r²SCAN+U"]}]}}